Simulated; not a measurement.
{"formula": "SrLaNi10", "space_group": "Pmmm", "property": "relaxed structure and formation energy", "method": {"name": "r²SCAN", "program": "dft", "known_error": "On magnetic metals in our tests, it missed measured formation enthalpies by 0.08 eV per atom and volumes by 2% on average. Its competing phases and elements may have used any of our builds. Put on one zero, their energies agreed within 0.13 meV per atom in nine of ten, but about one magnetic run in fifty ended in another state."}, "notes": ["A learned potential took the relaxation's first steps, and DFT finished it. No distortion of lower symmetry was looked for, except any that an order of spins or orbitals brings, so the crystal may be unstable against one.", "The hull is built from a list of measured and predicted phases of these elements, in the same method. Most of those were relaxed by a learned potential and then loosely by DFT, which in a few left the potential's cell as it was.", "In our tests the cohesive energies of 22 transition metals missed by 0.4 eV per atom on average, and a compound carries its elements' errors in proportion.", "The states at the Fermi level are averaged over about 0.1 eV.", "A label such as Ni1 counts that element's sites, in the structure's order.", "Our list of phases has no other structure of this formula, so none was compared.", "r²SCAN can give a metal moments that are too large, or that the real one lacks, and can choose the wrong order."], "structure": {"cell": {"a": 3.917, "b": 4.989, "c": 8.633}, "sites": [["Sr", "1a", 0, 0, 0], ["La", "1g", 0, 0.5, 0.5], ["Ni", "1d", 0.5, 0, 0.5], ["Ni", "1f", 0.5, 0.5, 0], ["Ni", "2q", 0, 0, 0.3365], ["Ni", "2r", 0, 0.5, 0.1702], ["Ni", "4v", 0.5, 0.2512, 0.252]], "relaxed_in": "r²SCAN", "before_relaxation": {"source": "a calculated one from the Alexandria database", "space_group": "Pmmm", "cell": {"a": 3.96, "b": 5.033, "c": 8.705}, "sites": [["Sr", "1a", 0, 0, 0], ["La", "1g", 0, 0.5, 0.5], ["Ni", "1d", 0.5, 0, 0.5], ["Ni", "1f", 0.5, 0.5, 0], ["Ni", "2q", 0, 0, 0.3373], ["Ni", "2r", 0, 0.5, 0.1717], ["Ni", "4v", 0.5, 0.2514, 0.2525]]}}, "values": {"formation_energy_eV_per_atom": -0.107, "energy_above_hull_meV_per_atom": 20, "cohesive_energy_eV_per_atom": 4.46, "band_gap_eV": 0.0, "states_at_fermi_level_per_eV_per_atom": 0.72, "unenhanced_sommerfeld_coefficient_mJ_per_K2_per_mol_of_atoms": 1.7, "density_g_per_cm3": 8.01, "volume_Å3_per_atom": 14.06, "magnetic_order": "ferromagnetic", "kind_of_order_is_decided_in_this_method": true, "net_moment_μB_per_formula_unit": 4.2, "dimensions_of_bonding": 3, "is_polar": false, "nearest_neighbours_Å": {"Ni–Ni": 2.41, "La–Ni": 2.85, "Sr–Ni": 2.9}, "neighbours": {"Sr": "18 Ni at 2.90 to 3.18 Å", "La": "18 Ni at 2.85 to 3.17 Å and 2 La at 3.92 Å", "Ni1": "8 Ni (4 at 2.41 and 4 at 2.48 Å) and 4 La at 3.17 Å [icosahedron]", "Ni2": "8 Ni (4 at 2.45 and 4 at 2.50 Å) and 4 Sr at 3.17 Å [icosahedron]", "Ni3": "9 Ni (6 at 2.41 to 2.44 and 3 at 2.82 to 2.88 Å), 2 La at 2.87 Å and 1 Sr at 2.91 Å", "Ni4": "9 Ni (6 at 2.42 to 2.45 and 3 at 2.88 to 2.94 Å), 1 La at 2.85 Å and 2 Sr at 2.90 Å", "Ni5": "8 Ni at 2.42 to 2.51 Å, 2 La at 3.16 Å and 2 Sr at 3.18 Å [icosahedron]"}, "shortest_distances_of_other_pairs_Å": {"Sr–Sr": 3.92}, "lowest_mixture_of_other_formulas": [{"formula": "LaNi5", "space_group": "P6/mmm", "share_of_atoms": 0.5, "formation_energy_eV_per_atom": -0.235, "structure_is_from": "the Materials Project"}, {"formula": "Ni", "share_of_atoms": 0.292}, {"formula": "Sr2Ni3", "space_group": "P-3m1", "share_of_atoms": 0.208, "formation_energy_eV_per_atom": -0.048, "structure_is_from": "OQMD"}], "energy_above_that_mixture_meV_per_atom": 20}, "notes_on_the_results": {"notes": ["The formation energy is relative to fcc Sr (ferromagnetic in r²SCAN, unlike the real metal; the moments lower that metal by about 8 meV per Sr atom), double hcp La and ferromagnetic fcc Ni.", "The relaxed crystal is itself among the listed phases, one from Alexandria."]}, "run_times": {"relaxation_and_ground_state": ["The learned potential PET-OMat, first guess at the structure, which DFT may not use (12 atoms): 8 s on 4 vCPUs (AMD EPYC).", "r²SCAN single point, 12 runs (12 atoms): from 15 s (60 k-points, spin-polarised) to 40 s (240 k-points, spin-polarised, light settings) on 4 vCPUs (AMD EPYC), summing to 6.4 min.", "r²SCAN single point (12 atoms, 504 k-points, spin-polarised): 21 s on 16 vCPUs (AMD EPYC).", "r²SCAN relaxation, 2 runs (12 atoms, 252 k-points): 19 s (8 steps) and 20 s (spin-polarised, 5 steps) on 16 vCPUs (AMD EPYC).", "r²SCAN single point, 2 runs (12 atoms, 240 k-points, spin-polarised, light settings): 2.1 to 2.2 min each on 4 vCPUs (AMD EPYC).", "r²SCAN single point with band energies (12 atoms, 504 k-points, bands at 244 k-points, spin-polarised): 40 s on 16 vCPUs (Intel Xeon).", "Together these used 70 vCPU-minutes."]}}